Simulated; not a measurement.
{"formula": "LaRuCuGa2", "space_group": "P4/nmm", "property": "Bader charges", "method": {"name": "r²SCAN, with Bader's analysis of the density", "program": "our DFT code", "known_error": "In our tests on over 100 crystals, our DFT code's and VASP's mean charges of an element differed by 0.01 e in the median, and by about 0.3 e at most, in perchlorates, where our DFT code's match a calculation with all the electrons."}, "notes": ["Sites are numbered by element in the order of the structure's list, and are given only where an element's atoms differ by 0.05 e or more.", "A Bader charge is not an oxidation state: in a salt it's usually smaller, and in an alloy it also counts how the atoms share the space.", "Our own script averages the atoms' charges, and gives any maximum of the density on a bond between two like atoms of a non-metal or metalloid to those atoms.", "Electrons between the atoms, as in an electride, count as an atom's unless the density has a maximum there."], "structure": {"origin_choice": 2, "cell": {"a": 4.385, "c": 9.718}, "sites": [["La", "2c", 0.25, 0.25, 0.2286], ["Ru", "2a", 0.75, 0.25, 0], ["Cu", "2c", 0.25, 0.25, 0.6225], ["Ga", "2b", 0.75, 0.25, 0.5], ["Ga", "2c", 0.25, 0.25, 0.8786]], "relaxed_in": "r²SCAN", "starting_structure": "a calculated one from the Open Quantum Materials Database"}, "values": {"mean_charges_e": {"La": 1.52, "Ru": -0.81, "Cu": -0.57, "Ga": -0.07}, "charges_of_unlike_sites_e": {"Ga1": -0.13, "Ga2": -0.01}, "mean_basin_volumes_Å3": {"La": 21.6, "Ru": 19.6, "Cu": 17.8, "Ga": 17.2}}, "ground_state": {"method": "r²SCAN", "program": "our DFT code", "energy_above_hull_meV_per_atom": 33, "magnetic_order": "none"}, "run_times": {"this_property": ["Our DFT code, r²SCAN single point with Bader charges (10 atoms, 486 k-points): 36 s on 4 vCPUs (AMD EPYC)."]}}